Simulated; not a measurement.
{"formula": "PbAu2Cl8", "space_group": "I422", "property": "effective masses", "method": {"name": "r²SCAN+rVV10 without spin–orbit coupling or phonons, as the bare bands' conductivity masses, averaged over each edge's carriers at 300 K", "program": "The DFT code and BoltzTraP2 26.3.1"}, "notes": ["A carrier's mass is the harmonic mean over directions.", "The distance to the next band is the least at one k-point, among the states within 0.1 eV of the edge.", "Spin–orbit coupling on its heavy atoms can change the masses markedly.", "Coordinates of k are in the reciprocal axes of the conventional cell.", "The remaining notes are on the crystal's structure and ground state.", "In our tests on compounds of Rh, Ir, Pd, Pt or Au with oxygen or a halogen, the gap in r²SCAN+rVV10 was typically 30 to 50% narrower than HSE06's, which may itself be too wide."], "caution": "Some of these results are doubtful; see the notes after them.", "structure": {"cell": {"a": 6.87, "c": 12.326}, "sites": [["Pb", "2a", 0, 0, 0], ["Au", "4d", 0, 0.5, 0.25], ["Cl", "16k", 0.1639, 0.3236, 0.6199]], "relaxed_in": "r²SCAN+rVV10", "starting_structure": "a calculated one from the Open Quantum Materials Database"}, "values": {"electron_mass_mₑ": 0.98, "electron_masses_by_direction_mₑ": {"in the ab plane": 1.9, "along c": 0.5}, "electron_density_of_states_mass_mₑ": 2.3, "effective_density_of_conduction_states_at_300_K_per_cm3": 8.8e+19, "conduction_bottom_at": "Γ", "distance_to_the_next_conduction_band_eV": 0.0, "hole_mass_mₑ": 3.3, "hole_masses_by_direction_mₑ": {"in the ab plane": 3.1, "along c": 3.8}, "hole_density_of_states_mass_mₑ": 4.4, "effective_density_of_valence_states_at_300_K_per_cm3": 2.3e+20, "valence_top_at": "zone-boundary point k = (0.5, 0.5, 0.5)", "distance_to_the_next_valence_band_eV": 0.15}, "ground_state": {"method": "r²SCAN+rVV10", "program": "dft", "energy_above_hull_meV_per_atom": 0, "magnetic_order": "none"}, "notes_on_the_results": {"notes": ["Two bands meet at the conduction bottom, to within 5 meV."], "on_the_method": {"known_error": "We have no test on bands as narrow as its holes', whose masses depend strongly on the functional, and whose real carriers often hop as small polarons."}}, "run_times": {"this_property": ["r²SCAN+rVV10 single point with band energies, 3 runs (11 atoms, 32 k-points): from 7 s (bands at 1 k-point) to 13 s (bands at 25 k-points) on 4 vCPUs (AMD EPYC), summing to 33 s.", "r²SCAN+rVV10 single point with band energies, 4 runs (11 atoms, 32 k-points): from 16 s (bands at 166 k-points) to 26 s (bands at 320 k-points) on 16 vCPUs (AMD EPYC), summing to 84 s.", "BoltzTraP2, band interpolation and Boltzmann transport (11 atoms, 7 bands, 427 irreducible k-points): 10 s on 4 vCPUs (AMD EPYC).", "Together these used 25 vCPU-minutes."]}}